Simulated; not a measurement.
{"formula": "LaYb4O(BO3)3", "space_group": "Cm", "property": "Bader charges", "method": {"name": "r²SCAN, with Bader's analysis of the density", "program": "our DFT code", "known_error": "In our tests on over 100 crystals, our DFT code's and VASP's mean charges of an element differed by 0.01 e in the median, and by about 0.3 e at most, in perchlorates, where our DFT code's match a calculation with all the electrons."}, "notes": ["Sites are numbered by element in the order of the structure's list, and are given only where an element's atoms differ by 0.05 e or more.", "A Bader charge is not an oxidation state: in a salt it's usually smaller, and in an alloy it also counts how the atoms share the space.", "Our own script averages the atoms' charges, and gives any maximum of the density on a bond between two like atoms of a non-metal or metalloid to those atoms.", "The values leave out spin–orbit coupling.", "The remaining notes are on the crystal's structure and ground state.", "r²SCAN binds trivalent Yb too weakly, by about 0.6 eV for each Yb atom beyond its usual error, and divalent YbCl₂ by 0.4, in our tests against measurement.", "r²SCAN puts ytterbium's filled 4f states too high, so the real gap may be much wider than r²SCAN's."], "values": {"mean_charges_e": {"La": 2.1, "Yb": 1.67, "B": 2.38, "O": -1.6}, "charges_of_unlike_sites_e": {"O1": -1.6, "O2": -1.44, "O3": -1.6, "O4": -1.62, "O5": -1.62, "O6": -1.62}, "mean_basin_volumes_Å3": {"La": 19.0, "Yb": 14.8, "B": 1.7, "O": 15.1}}, "structure": {"cell": {"a": 8.161, "b": 16.042, "c": 3.66, "beta": 101.53}, "sites": [["La", "2a", -0.0027, 0, -0.0072], ["Yb", "4b", 0.1447, 0.3864, 0.3251], ["Yb", "4b", 0.2689, 0.1802, 0.6593], ["B", "2a", 0.3859, 0, 0.7005], ["B", "4b", 0.4531, 0.3035, 0.085], ["O", "2a", 0.2134, 0, 0.6065], ["O", "2a", 0.8141, 0, 0.4085], ["O", "4b", 0.0956, 0.1494, 0.0831], ["O", "4b", 0.2996, 0.3293, 0.8832], ["O", "4b", 0.4634, 0.2295, 0.2786], ["O", "4b", 0.471, 0.075, 0.7488]], "relaxed_in": "r²SCAN", "starting_structure": "a guess, made by putting other elements into another crystal's structure, and relaxing or resizing it with learned potentials"}, "ground_state": {"method": "r²SCAN", "program": "our DFT code", "energy_above_hull_meV_per_atom": 54, "magnetic_order": "none"}, "notes_on_the_results": {"notes": ["The remaining notes are on the crystal's structure and ground state.", "Spin–orbit coupling takes the ground state's density of states at the Fermi level from 0.00 to 1.49 per eV per atom."]}, "run_times": {"this_property": ["Our DFT code, r²SCAN single point with Bader charges (18 atoms, 400 k-points): 1.7 min on 16 vCPUs (Intel Xeon)."]}}